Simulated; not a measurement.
{"formula": "Sr5Ag2Zn", "space_group": "I4/mcm", "property": "surface energy and work function", "of": {"face": "(1 1 0)", "terminations": ["Ag, with 2 Sr at 0.62 Å beneath it as cut", "Sr4Ag2, with Ag at 1.43 Å beneath it as cut"]}, "method": {"name": "r²SCAN on a slab", "program": "dft", "known_error": "In our r²SCAN tests on four faces of Fe and Ni, work functions were 0.25 to 1.0 eV too low, and Fe's mean surface energy matched measurement; other magnets' are untested."}, "notes": ["The slab was started in the crystal's magnetic order, and no other was tried at the face.", "The surface stress is rough: in our test on one face of a metal, it went from 0.8 to 1.9 N/m with the mesh and the thickness.", "The slab's two sides differ, so its energy and stress are their means, and any pair of numbers is in the order of the terminations.", "The slab is bare and stoichiometric. A learned potential (PET-OMat) chose its cut and starting positions, from which r²SCAN relaxed it, with its middle held. A reconstruction may have been missed, and no other thickness was tried."], "caution": "The crystal's structure or ground state is in some doubt; see the notes after the results.", "structure": {"cell": {"a": 8.498, "c": 15.936}, "sites": [["Sr", "4c", 0, 0, 0], ["Sr", "16l", 0.1706, 0.6706, 0.1437], ["Ag", "8h", 0.3807, 0.8807, 0], ["Zn", "4a", 0, 0, 0.25]], "relaxed_in": "r²SCAN", "starting_structure": "a calculated one from the Alexandria database", "slab": {"atoms": 32, "thickness_A": 12.0, "surface_cell": {"a": 9.98, "b": 9.98, "gamma": 106.0}}}, "values": {"mean_surface_energy_J_per_m2": 0.57, "work_function_eV": [2.88, 2.76], "mean_tensile_surface_stress_averaged_over_directions_N_per_m": 0.1, "outer_atoms_move_out_from_slab_middle_A": [{"Ag": -0.27}, {"Sr": -0.09, "Ag": -0.17}]}, "ground_state": {"method": "r²SCAN", "program": "dft", "energy_above_hull_meV_per_atom": 3, "magnetic_order": "ferrimagnetic", "kind_of_order_is_decided_in_this_method": false}, "notes_on_the_results": {"notes": ["The cut breaks 10.4 Sr–Ag (3.39 Å), 6.3 Sr–Sr (3.90 to 4.10 Å), 4.2 Sr–Zn (3.58 Å) and 1.0 Ag–Ag (2.87 Å) bonds per nm², for the two new faces together.", "Another cut of this face gives 0.57 J/m², as the mean of its two sides.", "Another cut of this face gives 0.57 J/m².", "The remaining notes are on the crystal's structure and ground state.", "The magnetic order is undecided, since a rougher run with opposed spins, which are slight within the atomic spheres, ended near or below parallel spins and wasn't followed up. DFT often gives a metal weak moments that the real one lacks, so this one's may not be real."]}, "run_times": {"this_property": ["The learned potential PET-OMat, first guess at the structure, which DFT may not use (16 atoms): 6 s on 4 vCPUs (Intel Xeon).", "The learned potential PET-OMat, screening and relaxations of candidate slabs, 3 runs (at most 96 atoms): from 61 s (1 face) to 5.1 min (13 faces) on 16 vCPUs, summing to 7.2 min.", "r²SCAN relaxation in a fixed cell, 7 runs (spin-polarised, cell with vacuum): from 1.7 min (32 atoms, 25 k-points, 6 steps) to 24 min (64 atoms, 12 k-points, 9 steps) on 16 vCPUs, summing to 54 min.", "r²SCAN single point, 9 runs (spin-polarised): from 2.1 min (16 atoms, 396 k-points) to 26 min (64 atoms, 24 k-points, cell with vacuum) on 16 vCPUs, summing to 72 min.", "Together these used 35 vCPU-hours.", "These runs were for 6 cuts of its faces together."]}}